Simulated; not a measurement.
{"formula": "Tl2Ca(SeO3)2", "space_group": "C2/m", "property": "electric field gradients and quadrupole couplings", "method": {"name": "r²SCAN+rVV10", "program": "dft", "known_error": "In our tests on 74 crystals, 83 quadrupole couplings of various elements lay typically 10% from the measured ones, and within 25% four times in five, though small ones can be far off."}, "notes": ["The gradients are for atoms at rest. Vzz is the tensor's principal value of largest size. A coupling is the size of eQVzz/h, for the isotope's tabulated quadrupole moment Q (Stone, IAEA, INDC(NDS)-0833, 2021). A site's number counts its element's sites in the structure's order.", "Spin–orbit coupling is left out, which can move the gradients at and beside Tl. In our tests it moved some heavy elements' by next to nothing, and Bi's in Bi₂Se₃ by over half.", "We haven't compared a gradient at Tl with measurement, so the known error doesn't cover it.", "The remaining notes are on the crystal's structure and ground state.", "The gap in r²SCAN+rVV10 is typically 20 to 30% too narrow, by our tests.", "With spin–orbit coupling a gap in r²SCAN+rVV10 is usually too narrow, so it needn't be nearer the real one than the gap without."], "caution": "Some of these results are doubtful; see the notes after them.", "structure": {"cell": {"a": 9.477, "b": 6.048, "c": 7.103, "beta": 110.21}, "sites": [["Tl", "4i", 0.2195, 0, 0.6612], ["Ca", "2a", 0, 0, 0], ["Se", "4i", 0.4093, 0, 0.2559], ["O", "4i", 0.2569, 0, 0.0442], ["O", "8j", -0.016, 0.2819, 0.7671]], "relaxed_in": "r²SCAN+rVV10", "starting_structure": "a calculated one from the Alexandria database"}, "values": {"sites": {"Tl": {"Vzz_1e21_V_per_m2": 12.5, "asymmetry": 0.89}, "Ca": {"Vzz_1e21_V_per_m2": 2.47, "asymmetry": 0.16, "isotope": "43Ca", "quadrupole_coupling_size_MHz": 2.43, "highest_NQR_line_MHz": 0.52}, "Se": {"Vzz_1e21_V_per_m2": -33.1, "asymmetry": 0.03}, "O1": {"Vzz_1e21_V_per_m2": 13.5, "asymmetry": 0.06, "Vzz_axis": "towards a neighbouring Se", "isotope": "17O", "quadrupole_coupling_size_MHz": 8.33, "highest_NQR_line_MHz": 2.5}, "O2": {"Vzz_1e21_V_per_m2": 13.6, "asymmetry": 0.19, "Vzz_axis": "towards a neighbouring Se", "isotope": "17O", "quadrupole_coupling_size_MHz": 8.39, "highest_NQR_line_MHz": 2.5}}}, "ground_state": {"method": "r²SCAN+rVV10", "program": "dft", "energy_above_hull_meV_per_atom": 38, "magnetic_order": "none"}, "notes_on_the_results": {"notes": ["By Löwdin's projections, O1's p orbital along the axis of Vzz holds 1.40 electrons, and the two across it 1.78 each on average; O2's p orbital along the axis of Vzz holds 1.40 electrons, and the two across it 1.77 each on average. These counts move charge from anions to cations, so they compare only between sites with like neighbours, and to about 0.03 electron. In our tests such counts followed large changes of a gradient, but not always those of about 10%.", "Where the asymmetry is near 1, Vzz's sign and axis say little.", "The remaining notes are on the crystal's structure and ground state.", "The crystal's relaxation moved far from the starting structure."]}, "run_times": {"this_property": ["r²SCAN+rVV10 single point with electric field gradients (11 atoms, 192 k-points): 10 s on 16 vCPUs (Intel Xeon).", "r²SCAN+rVV10 single point (11 atoms, 192 k-points): 4 s on 16 vCPUs (AMD EPYC).", "Together these used 3.7 vCPU-minutes."]}}